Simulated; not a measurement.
{"formula": "Al6Ge5", "space_group": "R-3c", "property": "point defect", "of": {"defect": "In on Ge's site", "site": ["Ge", "12c", 0, 0, 0.1435]}, "method": {"name": "r²SCAN supercell at one k-point, searched from several starting structures in PBEsol, corrected for its size, and set against HSE06's band edges", "program": "VASP 6.6.1, with our DFT code for the band edges and the permittivity, and pydefect 0.10.1 for the correction", "known_error": "Twenty-four acceptors' levels were 0.26 eV from measured ones on average, and mostly too deep; formation energies were 0.5 eV off for Schottky and Frenkel pairs, nearly all in halides, and a like calculation of neutral oxygen vacancies was 0.8 eV off."}, "notes": ["Only the nearest neighbours are listed, so longer bonds may be left out."], "caution": "Some of these results are doubtful; see the notes after them.", "structure": {"cell": {"a": 11.456, "c": 11.665}, "sites": [["Al", "36f", 0.0763, 0.2388, 0.4091], ["Ge", "12c", 0, 0, 0.1435], ["Ge", "18e", 0.3498, 0, 0.25]], "relaxed_in": "r²SCAN", "starting_structure": "a calculated one from the Materials Project"}, "values": {"host_band_gap_eV": 0.83, "stable_charges": [0, -1], "transition_levels": [{"charges": "0/-1", "above_valence_band_eV": 0.0, "below_conduction_band_eV": 0.82, "kind": "shallow acceptor"}], "formation_energy_with_fermi_level_at_valence_band_top_eV": {"0": 1.32, "-1": 1.33}, "formation_energy_with_fermi_level_in_mid_gap_eV": 0.91, "growth_for_these_energies": {"favours_the_defect": "most", "chemical_potentials_from_elements_at_0_K_eV": {"In": 0.0, "Ge": 0.0}, "in_equilibrium_with": ["the phases into which the crystal would decompose, in its place", "elemental Al", "elemental In"]}}, "ground_state": {"method": "r²SCAN", "program": "our DFT code", "energy_above_hull_meV_per_atom": 47, "magnetic_order": "none"}, "notes_on_the_results": {"notes": ["Charges from +3 to −1 were calculated, in a supercell of 66 atoms whose images lie 11.5 Å apart. There, at one mean-value k-point, away from Γ, VASP relaxed 15 defect structures with PBEsol, and then, with r²SCAN, the best at each charge that the defect held. A relaxation stops, often at its first step in the second functional, once it is predicted to gain under 4 meV more in the first or 8 meV in the second, and that gain is counted. One that runs out of steps may have up to 50 meV left. The size correction (after Kumagai and Oba) uses a static permittivity of 32 to 49 by axis. Of two sites it is on the one that is lowest at a charge of −1, by 0.10 eV in PBEsol. Its other charges were started only there, and on another site its levels may differ.", "Aligned by the mean electrostatic potential, HSE06's valence-band top lies 0.13 eV below r²SCAN's, and its conduction-band bottom 0.03 eV above r²SCAN's, whose gap is 0.67 eV with the supercell's settings. Unless it is said below, a deep level stays put while those edges move, so its depth changes by that edge's shift.", "The level (0/−1) is shallow: no deeper state of its hole was found by a search that began in PBEsol, and a hydrogen-like model with a calculated band mass of 0.4 free-electron masses binds it by under 0.01 eV.", "At a charge of −1, it has 3 Al at 2.64 Å and 1 Ge at 2.66 Å, where Ge had 1 Ge at 2.48 Å and 3 Al at 2.50 Å.", "These energies put the crystal 47 meV per atom above its competing phases of other formulas, so it is taken as level with them, which narrows the chemical potentials' range or fixes them.", "With the Fermi level at the valence-band top, the formation energy is 2.14 eV at a charge of +3, 1.74 eV at +2 and 1.53 eV at +1. By these runs those charges are never stable, and in a larger cell the defect may not keep them.", "The remaining notes are on the crystal's structure and ground state.", "At its size, the gap in r²SCAN is typically 20 to 40% too narrow, by our tests, and can be under half the real one."]}, "run_times": {"this_property": ["Our DFT code, r²SCAN single point (22 atoms, 3×3×3 k-mesh): 7 s on 4 vCPUs (AMD EPYC).", "Our DFT code, HSE06 single point with band energies (22 atoms, 54 k-points, bands at 6 k-points): 5.0 min on 16 vCPUs (AMD EPYC).", "Our DFT code, r²SCAN single point with band energies (22 atoms, 54 k-points, bands at 4 k-points): 11 s on 4 vCPUs (AMD EPYC).", "Our DFT code, r²SCAN DFPT Γ-point phonons, permittivity and Born charges with their ground state (22 atoms, 54 k-points, 250-point k-mesh for the density and further k-points of its own for the field's response): 2.5 min on 16 vCPUs (AMD EPYC).", "pydefect, finite-size charge corrections, 16 runs: 2 to 3 s each on 4 vCPUs, summing to 40 s.", "Its runs, timed or not, include those on the perfect crystal, and any on an element, but not those behind its hull of competing phases."]}}